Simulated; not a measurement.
{"material": "amorphous SiO₂/largely crystalline HfO₂ with an oxide layer of 75% Zr and 25% Sn", "family": "dipole layers between amorphous silica and largely crystalline hafnia", "design": {"dopant": "Zr", "codopant": "Sn", "share": 25}, "added_cations_1e14_per_cm2": {"Sn": 1.81, "Zr": 5.44}, "method": "Learned potentials made this structure. NEP89 quenched the two films, and PET-MAD relaxed them, and then, with every mass set to 25 u, melted the middle of the stack at 5000 K, held it at 3200 K for 4.5 ps, cooled it to 1400 K in 9 ps and then to 100 K, and relaxed it. r²SCAN at 500 eV (PAW, Γ point, dipole correction) then relaxed it for up to 12 steps, towards 0.12 eV/Å. Atoms tagged 0 stayed where the potentials put them, and those tagged 2 moved as one body. The undoped stacks' and crystalline oxides' values were calculated beforehand in the DFT code, with the same PAW files. A threshold shift is the vacuum step of a blank, which is the same stack with a layer of HfO₂, less this stack's.", "check_against_measurements": "This method missed its check: for six elements, differences between mean shifts were 0.32 V off, where 0.25 was allowed and predicting no change gives 0.44. That supports a large change's direction, and not its size. The other quantities are unchecked. No measured shift was compared for Sn. No measured shift was compared for Zr.", "limits": "There is no silicon channel, gate metal or fixed charge, and the layer was put at the interface by hand. The potentials have no explicit long-range electrostatics. PET-MAD's energies favour large dipoles more than r²SCAN's do, so it probably exaggerates differences between layers. The slab's free faces can set its gap. The melt's height is fixed by an assumed volume for each oxide, which the added thickness mostly repeats.", "note": "This is one small glass. Its step scatters from glass to glass by 0.6 to 1.2 V, depending on the layer, so only the mean of many is a prediction. A state's shares are as the DFT code divides it among the atoms, and another division would give other shares.", "zero_of_the_shifts": "The blank only adds HfO₂ to HfO₂, which should shift nothing, yet its vacuum step lies 0.26 ± 0.05 V from that of the stack with no layer, for an unknown cause. So the zero of these shifts is unsure by about that much, and those from the blank were mostly more negative than the measured ones. This layer's mean shift is negative from the blank and positive from the stack with no layer, so the calculation doesn't show which way it moves a threshold.", "threshold_shift_of_all_cells_V": {"mean": -0.15, "standard_error": 0.069, "cells": 124, "mean_from_the_stack_with_no_layer": 0.107}, "r2SCAN": {"vacuum_step_hafnia_less_silica_eV": -1.087, "slab_gap_eV": 3.507, "highest_filled_state_shares": {"O": 0.94, "Si": 0.0, "Hf": 0.06, "Zr": 0.0, "Sn": 0.0}, "lowest_empty_state_shares": {"O": 0.53, "Si": 0.03, "Hf": 0.03, "Zr": 0.17, "Sn": 0.24}, "threshold_shift_V": -0.557, "largest_force_left_eV_per_angstrom": 0.111, "dopants": {"Sn": {"effective_coordination_number": 5.23, "oxygen_bond_angstrom": 2.056, "share_of_its_oxygens_on_Si": 0.44, "share_of_its_oxygens_on_Hf": 0.11}, "Zr": {"effective_coordination_number": 5.63, "oxygen_bond_angstrom": 2.104, "share_of_its_oxygens_on_Si": 0.32, "share_of_its_oxygens_on_Hf": 0.57}}, "Si_O_Si_bridges": 43, "oxygens_on_one_Si": 11, "O_O_bonds": 0}, "structure_from_the_learned_potentials": {"cell_angstrom": [10.5, 10.5, 29.0], "elements": "O Si Si O O Si Si O O Si O O Si O O O O O Si O O O O O O O O O Si O O Si O O O Si Si O O O Si O O O Si O O Si O O Si Si Si O Si O O O O Si O O Si Si Si O Si Si O O O O O O Hf O Hf Hf O O O O Hf Hf O Hf O O O O O O Hf Hf O O Hf Hf O O Hf O O Hf Hf O O O O Hf Hf O O Hf O O Hf O O O O O Hf O O Hf O Hf O Hf O O O O Hf O O O Hf O O O O Hf Zr Sn O Zr O Zr O O O O O O O Zr O Zr O O O Zr O O O Sn", "tags": "011101000001011010001111010101010000000011110111101000111001010111011001112211222121221112221211221122122221111211211122121212111222221211221121111111111111111111111111", "positions_angstrom": [[0.079, 10.281, 7.6], [8.349, 4.246, 13.402], [7.143, 5.794, 10.876], [0.933, 3.496, 9.802], [1.404, 2.57, 7.396], [6.791, 3.36, 9.095], [5.028, 10.358, 6.964], [2.867, 2.865, 5.286], [10.083, 4.404, 7.619], [9.795, 4.608, 6.008], [2.537, 8.238, 8.368], [8.033, 2.733, 9.901], [1.362, 2.436, 5.774], [9.369, 9.497, 11.593], [4.68, 0.307, 10.955], [9.0, 10.304, 5.441], [8.051, 7.153, 10.712], [5.268, 10.115, 8.543], [1.043, 3.939, 8.196], [8.203, 4.44, 5.657], [8.734, 9.085, 9.054], [5.678, 6.21, 11.454], [1.847, 3.52, 12.369], [0.807, 9.48, 9.672], [4.459, 1.349, 6.66], [1.416, 9.159, 12.006], [0.972, 0.906, 5.384], [4.725, 8.191, 10.069], [0.024, 10.211, 5.962], [1.183, 6.863, 13.197], [4.045, 9.175, 6.431], [4.518, 1.923, 10.937], [6.815, 3.069, 7.44], [0.403, 8.743, 5.441], [2.076, 5.134, 7.801], [9.358, 0.05, 8.652], [3.682, 5.298, 8.023], [0.218, 3.483, 5.247], [10.279, 6.094, 5.558], [7.656, 1.917, 5.321], [4.36, 6.757, 10.705], [1.494, 9.241, 14.961], [7.054, 3.758, 14.29], [3.023, 2.177, 10.381], [0.621, 7.326, 6.181], [3.911, 5.625, 9.611], [7.83, 4.871, 11.985], [5.38, 9.658, 10.078], [6.86, 9.536, 10.738], [2.228, 7.192, 5.97], [2.744, 10.289, 14.887], [4.264, 2.882, 6.132], [7.805, 0.562, 6.186], [8.265, 0.832, 7.731], [0.399, 10.134, 11.1], [5.493, 2.685, 9.864], [6.891, 4.973, 9.469], [6.435, 10.212, 6.182], [4.238, 3.925, 7.389], [1.611, 7.54, 11.8], [4.31, 6.599, 7.269], [1.031, 7.066, 10.338], [3.308, 7.849, 6.979], [1.621, 2.617, 11.037], [1.073, 8.031, 9.003], [9.732, 0.808, 9.988], [7.058, 3.302, 5.869], [8.265, 8.752, 10.569], [3.212, 7.088, 11.815], [5.545, 3.432, 5.252], [0.199, 7.421, 7.766], [0.842, 1.205, 11.584], [4.517, 1.863, 18.146], [4.51, 3.102, 15.112], [4.157, 3.745, 22.227], [0.275, 3.748, 23.701], [7.821, 7.271, 17.433], [5.854, 9.041, 19.666], [5.572, 5.5, 21.744], [3.043, 5.495, 21.939], [2.717, 0.244, 23.749], [6.994, 5.283, 17.371], [6.82, 1.994, 23.327], [0.352, 5.467, 19.664], [8.294, 5.496, 21.939], [6.821, 8.994, 23.327], [7.059, 1.402, 12.496], [1.702, 0.299, 19.811], [9.705, 5.507, 17.916], [7.966, 7.244, 23.751], [5.526, 3.748, 23.699], [5.57, 1.998, 21.742], [3.238, 7.412, 18.264], [1.572, 8.993, 23.329], [6.998, 9.313, 17.507], [1.716, 1.784, 17.67], [1.571, 5.494, 23.33], [4.158, 7.246, 22.228], [4.466, 9.108, 18.163], [1.673, 8.967, 17.897], [1.571, 1.994, 23.327], [0.276, 0.248, 23.7], [7.0, 0.192, 19.765], [9.409, 3.745, 22.227], [9.408, 7.247, 22.227], [0.275, 7.25, 23.703], [0.321, 1.999, 21.744], [1.553, 3.88, 19.52], [9.643, 0.13, 20.012], [10.327, 5.332, 15.798], [5.601, 5.387, 19.593], [3.044, 8.994, 21.939], [3.928, 7.519, 16.258], [8.418, 3.708, 18.207], [7.967, 0.244, 23.75], [1.361, 6.763, 16.027], [8.444, 0.283, 18.313], [4.513, 3.771, 20.147], [2.716, 7.242, 23.752], [3.043, 1.997, 21.938], [9.759, 7.259, 20.196], [8.293, 8.996, 21.939], [0.358, 2.024, 16.28], [2.717, 3.744, 23.753], [9.951, 0.188, 16.291], [9.407, 0.246, 22.226], [4.457, 0.222, 20.128], [5.795, 2.066, 19.581], [9.454, 8.822, 18.156], [4.156, 0.246, 22.226], [5.525, 0.249, 23.7], [0.322, 5.5, 21.745], [8.294, 1.996, 21.937], [5.525, 7.248, 23.703], [0.406, 8.919, 19.659], [0.322, 8.998, 21.743], [1.668, 6.996, 19.415], [1.282, 3.78, 15.306], [6.822, 5.494, 23.329], [5.572, 8.998, 21.744], [4.366, 7.277, 20.024], [9.54, 3.756, 20.026], [7.967, 3.744, 23.752], [0.701, 2.105, 19.634], [0.184, 8.728, 16.413], [5.935, 2.095, 14.019], [6.846, 7.244, 19.28], [5.168, 5.711, 16.055], [6.381, 7.366, 15.92], [8.634, 1.804, 11.502], [9.777, 1.977, 18.187], [3.82, 9.231, 14.201], [6.942, 3.892, 19.624], [4.329, 5.64, 17.916], [3.525, 10.465, 16.312], [7.296, 1.982, 18.0], [3.806, 5.602, 14.542], [5.341, 9.346, 16.072], [2.111, 1.267, 14.558], [3.199, 0.442, 18.369], [9.207, 5.327, 14.214], [4.507, 2.423, 12.523], [6.031, 0.386, 15.095], [2.681, 7.293, 14.517], [9.296, 3.002, 12.926], [9.302, 7.304, 16.02], [9.458, 3.515, 16.318], [2.82, 3.221, 14.074]]}, "structure_after_r2SCAN": {"cell_angstrom": [10.5, 10.5, 29.0], "elements": "O Si Si O O Si Si O O Si O O Si O O O O O Si O O O O O O O O O Si O O Si O O O Si Si O O O Si O O O Si O O Si O O Si Si Si O Si O O O O Si O O Si Si Si O Si Si O O O O O O Hf O Hf Hf O O O O Hf Hf O Hf O O O O O O Hf Hf O O Hf Hf O O Hf O O Hf Hf O O O O Hf Hf O O Hf O O Hf O O O O O Hf O O Hf O Hf O Hf O O O O Hf O O O Hf O O O O Hf Zr Sn O Zr O Zr O O O O O O O Zr O Zr O O O Zr O O O Sn", "tags": "011101000001011010001111010101010000000011110111101000111001010111011001112211222121221112221211221122122221111211211122121212111222221211221121111111111111111111111111", "positions_angstrom": [[0.079, 10.281, 7.6], [8.589, 4.416, 13.256], [7.169, 5.802, 10.792], [0.948, 3.443, 9.779], [1.404, 2.57, 7.396], [6.882, 3.447, 9.019], [5.028, 10.358, 6.964], [2.867, 2.865, 5.286], [10.083, 4.404, 7.619], [9.795, 4.608, 6.008], [2.537, 8.238, 8.368], [8.29, 2.984, 9.612], [1.362, 2.436, 5.774], [9.447, 9.361, 11.565], [4.79, 0.351, 10.964], [9.0, 10.304, 5.441], [8.085, 7.134, 10.674], [5.268, 10.115, 8.543], [1.043, 3.939, 8.196], [8.203, 4.44, 5.657], [8.738, 9.085, 9.034], [5.718, 6.208, 11.438], [2.083, 3.572, 12.175], [0.814, 9.482, 9.645], [4.459, 1.349, 6.66], [1.421, 9.096, 11.955], [0.972, 0.906, 5.384], [4.726, 8.205, 10.077], [0.024, 10.211, 5.962], [1.268, 6.777, 13.204], [4.045, 9.175, 6.431], [4.664, 1.96, 10.845], [6.815, 3.069, 7.44], [0.403, 8.743, 5.441], [2.076, 5.134, 7.801], [9.358, 0.05, 8.652], [3.682, 5.298, 8.023], [0.218, 3.483, 5.247], [10.279, 6.094, 5.558], [7.656, 1.917, 5.321], [4.393, 6.76, 10.68], [2.095, 9.288, 14.464], [7.279, 4.008, 14.168], [3.174, 2.181, 10.249], [0.621, 7.326, 6.181], [3.916, 5.625, 9.612], [7.932, 4.758, 11.766], [5.421, 9.662, 10.08], [6.886, 9.488, 10.74], [2.228, 7.192, 5.97], [3.3, 10.383, 14.322], [4.264, 2.882, 6.132], [7.805, 0.562, 6.186], [8.265, 0.832, 7.731], [0.406, 10.108, 11.086], [5.684, 2.67, 9.81], [6.833, 5.061, 9.371], [6.435, 10.212, 6.182], [4.238, 3.925, 7.389], [1.547, 7.477, 11.775], [4.31, 6.599, 7.269], [1.002, 7.025, 10.306], [3.308, 7.849, 6.979], [1.777, 2.589, 10.948], [1.072, 8.03, 8.995], [9.689, 0.773, 10.029], [7.058, 3.302, 5.869], [8.3, 8.738, 10.557], [3.206, 7.092, 11.774], [5.545, 3.432, 5.252], [0.199, 7.421, 7.766], [0.957, 1.192, 11.474], [4.9, 1.891, 17.541], [4.957, 3.298, 14.938], [4.535, 3.796, 21.586], [0.653, 3.798, 23.06], [8.305, 7.252, 16.833], [6.24, 9.026, 19.034], [5.95, 5.55, 21.103], [3.42, 5.545, 21.298], [3.094, 0.294, 23.108], [7.413, 5.275, 16.79], [7.198, 2.045, 22.686], [0.721, 5.561, 19.031], [8.672, 5.546, 21.298], [7.199, 9.044, 22.686], [7.332, 1.707, 12.216], [2.093, 0.36, 19.237], [10.035, 5.687, 17.287], [8.344, 7.294, 23.11], [5.904, 3.798, 23.058], [5.947, 2.048, 21.101], [3.588, 7.403, 17.52], [1.95, 9.043, 22.688], [7.48, 9.302, 16.911], [2.108, 1.789, 17.08], [1.949, 5.544, 22.688], [4.536, 7.296, 21.587], [4.909, 9.065, 17.502], [2.176, 9.123, 17.316], [1.949, 2.045, 22.686], [0.653, 0.298, 23.059], [7.365, 0.221, 19.136], [9.786, 3.795, 21.586], [9.785, 7.297, 21.586], [0.652, 7.3, 23.062], [0.698, 2.049, 21.102], [1.899, 3.955, 18.839], [10.03, 0.247, 19.418], [10.819, 5.542, 15.232], [5.964, 5.424, 18.965], [3.422, 9.044, 21.298], [4.493, 7.518, 15.572], [8.803, 3.757, 17.588], [8.344, 0.294, 23.109], [1.978, 6.854, 15.774], [8.814, 0.334, 17.751], [4.877, 3.817, 19.507], [3.094, 7.292, 23.111], [3.421, 2.047, 21.297], [10.144, 7.34, 19.553], [8.671, 9.046, 21.298], [0.77, 2.154, 15.687], [3.095, 3.794, 23.112], [10.426, 0.314, 15.513], [9.785, 0.296, 21.585], [4.832, 0.214, 19.486], [6.173, 2.118, 18.95], [9.966, 9.011, 17.558], [4.534, 0.296, 21.585], [5.902, 0.3, 23.059], [0.7, 5.55, 21.104], [8.671, 2.046, 21.296], [5.902, 7.299, 23.062], [0.868, 9.005, 19.047], [0.699, 9.049, 21.102], [2.045, 7.074, 18.755], [1.729, 3.931, 14.921], [7.2, 5.544, 22.688], [5.95, 9.048, 21.103], [4.734, 7.291, 19.366], [9.915, 3.829, 19.375], [8.345, 3.794, 23.11], [1.082, 2.16, 18.995], [0.652, 8.941, 15.824], [6.286, 2.218, 13.852], [7.253, 7.257, 18.644], [5.723, 5.536, 15.454], [6.899, 7.305, 15.328], [8.9, 2.23, 11.286], [10.161, 2.022, 17.526], [4.363, 9.306, 13.614], [7.312, 3.933, 19.006], [4.766, 5.649, 17.241], [4.08, 10.508, 15.738], [7.685, 2.042, 17.381], [4.087, 5.488, 13.99], [5.844, 9.301, 15.503], [2.668, 1.375, 14.057], [3.596, 0.444, 17.769], [9.385, 5.63, 13.868], [4.77, 2.579, 12.38], [6.559, 0.475, 14.708], [3.182, 7.349, 14.067], [9.586, 3.184, 12.896], [9.839, 7.5, 15.46], [9.896, 3.696, 15.74], [3.302, 3.475, 13.76]]}, "run_times": ["melt and quench of 2 cells with the learned potential PET-MAD, 64 runs (168 atoms): 4,384 to 7,392 s each on 4 vCPUs (AMD EPYC).", "r²SCAN relaxation, 128 runs (168 atoms): 112 to 1,447 s each on 16 vCPUs (AMD EPYC, Intel Xeon).", "HSE06 single point, 4 runs (168 atoms): 461 to 690 s each on 16 vCPUs (AMD EPYC, Intel Xeon)."]}